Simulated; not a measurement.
{"formula": "Ba3MgNb2O9", "space_group": "P-3m1", "property": "relaxed structure and ground state", "method": {"name": "BLYP", "program": "dft", "in_general": "The crystal is relaxed with density functional theory in a plane-wave PAW code, using BLYP, a GGA functional, with spin. DFT starts from a learned potential's guess (PET-MAD or PET-OMat) where that lies near the starting structure, and from the starting structure too where the guess goes far. A few collinear magnetic orders are tried wherever a moment survives, and the relaxation keeps the starting symmetry unless such an order lowers it. All this is at 0 K, for perfectly ordered crystals, without zero-point energy, spin–orbit coupling, a Hubbard U or long-range dispersion forces."}, "values": {"volume_Å3_per_atom": 14.47, "density_g_per_cm3": 5.86, "formation_energy_eV_per_atom": -3.052, "band_gap_eV": 2.81, "least_direct_gap_eV": 2.97, "magnetic_order": "none"}, "structure": {"cell": {"a": 5.889, "c": 7.227}, "sites": [["Ba", "1a", 0, 0, 0], ["Ba", "2d", "1/3", "2/3", 0.3318], ["Mg", "1b", 0, 0, 0.5], ["Nb", "2d", "1/3", "2/3", 0.8211], ["O", "3e", 0.5, 0, 0], ["O", "6i", 0.1725, 0.8275, 0.6752]], "relaxed_in": "BLYP", "starting_structure": "a measured one from the Crystallography Open Database", "before_relaxation": {"space_group": "P-3m1", "cell": {"a": 5.775, "c": 7.088}, "sites": [["Ba", "1a", 0, 0, 0], ["Ba", "2d", "1/3", "2/3", 0.3319], ["Mg", "1b", 0, 0, 0.5], ["Nb", "2d", "1/3", "2/3", 0.8208], ["O", "3e", 0.5, 0, 0], ["O", "6i", 0.1706, 0.8294, 0.6743]]}}, "measured": ["Measured at an unlisted temperature: a = 5.775 Å and c = 7.088 Å (Lufaso, Chemistry of Materials, 2004; COD 4000398). The relaxed volume is 6.0% larger. In the measured cell, the relaxed fractional coordinates put every atom within 0.02 Å of its measured place."], "notes_on_the_results": {"notes": ["Relaxed Ba₃MgNb₂O₉: space group P-3m1, 15 atoms in the primitive cell, 14.47 Å³ per atom, 5.86 g/cm³", "Neighbours: Ba1 has 12 O (6 at 2.93 and 6 at 2.94 Å) [BaO₁₂ cuboctahedron]. Ba2 has 12 O (3 at 2.94, 6 at 2.95 and 3 at 2.97 Å) [BaO₁₂ cuboctahedron]. Mg has 6 O at 2.17 Å [MgO₆ octahedron]. Nb has 6 O (3 at 1.95 and 3 at 2.14 Å) [NbO₆ octahedron, angles 87 to 94°]. O1 has 2 Nb at 2.14 Å (180° apart) and 4 Ba at 2.94 Å. O2 has 1 Nb at 1.95 Å, 1 Mg at 2.17 Å and 4 Ba (1 at 2.93, 2 at 2.95 and 1 at 2.97 Å). The shortest Ba–Nb distance is 3.54 Å and Ba–Mg 3.61 Å.", "Formation energy: −3.052 eV per atom, from bcc Ba (space group Im-3m), hcp Mg (space group P6_3/mmc), bcc Nb (space group Im-3m) and O₂ molecules.", "Magnetism: no moments survive from a start with parallel spins.", "Band gap (BLYP): 2.81 eV, indirect, from A to Γ. The least direct gap is 2.97 eV, at Γ."]}, "run_times": {"this_calculation": ["BLYP single point, 2 runs (15 atoms): 9 s (4×4×4 k-mesh, spin-polarised) and 14 s (240 k-points) on 4 vCPUs (Intel Xeon).", "BLYP relaxation (15 atoms, 4×4×4 k-mesh, 7 steps): 14 s on 4 vCPUs (Intel Xeon).", "BLYP single point with band energies, 3 runs (15 atoms, 4×4×4 k-mesh): from 8 s (bands at 7 k-points) to 11 s (bands at 39 k-points) on 4 vCPUs (Intel Xeon), summing to 27 s.", "Together these used 4.3 vCPU-minutes."]}}